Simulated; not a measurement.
{"property": "core-level binding energies and their shifts (XPS)", "surface": "GaN(10-10), with one NH₂ on each top Ga and one H on each top N", "species": "HfCl4 (hafnium tetrachloride), adsorbed whole. Its Hf is bonded to 2 N of the surface. It accepts 4 hydrogen bonds.", "structure_from": "r²SCAN+rVV10 in our DFT code relaxed it, after a search with a learned potential. It's the lowest structure found in which the adsorbate stays whole, and its reactions, which may lead lower, weren't searched for. In that functional it lies at -2.46 eV from the clean slab and the free adsorbate.", "series": ["Core levels after adsorption of the compounds MCl4 on GaN(10-10), with one NH₂ on each top Ga and one H on each top N, changing the central atom M", "Core levels after adsorption of HfCl4 on GaN(10-10), changing how the surface is ended"], "slab": "The slab was cut from the bulk crystal, with 4 bilayers and the same ending on its back. That and the lowest 2 bilayers are held. The best arrangements from annealing with the learned potential PET-MAD-S were at most 0.01 eV lower in DFT. Here its cell has 48 Ga, 60 N, 36 H, Hf and 4 Cl in all, on 0.99 nm², which makes 1.01 of the added species per nm².", "definition": "A binding energy is the energy that takes one electron out of that atom's core shell, with the other electrons relaxed and the nuclei held, as in the main line of an X-ray photoelectron spectrum (XPS). It counts from the clean face's vacuum level, with the substrate's own lines held where they are on the clean face, as spectra are aligned in practice. A measured spectrum counts from the sample's Fermi level, and so lies several eV lower, so it's the distances between the lines here, the substrate's included, that compare with one. A shift is this line less the other, so that a positive one is a higher binding energy. Its initial-state part is the change in the depth of the shell's Kohn–Sham level without a hole, and its final-state part is the rest, which is negative where the hole is better screened. Satellites, multiplets and vibrations are left out.", "method": "Plane-wave PAW DFT in VASP 6.6.1, in r²SCAN, HSE06 and PBEsol, all on that one structure, with a cutoff of 450 eV, real-space projectors, Gaussian smearing of 0.05 eV, the Γ point, and the Coulomb kernel cut off across the vacuum. The PAW files are Ga_d, N_GW, H, Hf_sv_GW and Cl_GW. Each energy is the difference of two self-consistent total energies, with and without the hole (ΔSCF). The hole is spherical and has no spin, and the rest of the core is frozen. The runs have no spin. The electron leaves the slab. Our own classical correction turns the thin slab, with a hole in every cell, into a thick solid with one hole. It treats the hole as a charge in a layered dielectric (after Komsa and Pasquarello, Phys. Rev. Lett. 110, 095505, 2013), whose permittivity is the slab's own answer to a field in r²SCAN. With a hole the bands' fillings are held, with few or no empty bands, so VASP's warnings of too few bands and of their order are expected. The energy is minimised until a step gains under 3 meV, or for at most 16 steps (twice, if those still gain over 30), in PBEsol from the ground state's orbitals, and then in each other functional from the last one's. That aims at the state which grows out of the ground state, though where the hole pulls an empty level down, electrons can drift into it. Charges are Bader's, from critic2, and count the hole's own. They're only a rough guide to a shift, since a hole makes its atom's basin swell, and the border between two atoms of one element moves easily. So a species' gain of Bader electrons overstates what the hole draws from the slab, most of all where its atom is bonded to the surface. A bond here is a distance within about 0.4 Å of the sum of two covalent radii.", "scale": "The calculation gives only differences, so each functional is made to match one measured line of each element, which no shift depends on: Hf 4f7/2 at 14.2 eV from the Fermi level in hafnium (as given by the X-Ray Data Booklet), with HSE06 made to match r²SCAN on HfCl4 gas instead; Cl 2p3/2 at 207.39 eV in HCl gas (as given by Beach, 1985); N 1s at 405.52 eV in NH3 gas (as given by Jana and Herbert, 2023); Ga 2p3/2 at 1116.4 eV from the Fermi level in gallium (as given by the X-Ray Data Booklet), with HSE06 made to match r²SCAN on GaMe3 gas instead. ", "known_errors": "Our lab check was on OH, water and small molecules on oxides, half of them on TiO₂. r²SCAN missed 14 measured shifts between two lines of one element in one sample by 0.30 eV on average, or 11% of their mean size (HSE06 by 0.31 eV and PBEsol by 0.29 eV), and by 1.1 at most, and had the right sign in 14 of the 14 of 0.2 eV or more. It missed 4 distances between lines of unlike elements by 0.34 eV on average, or 0.16% (HSE06 by 0.26 eV and PBEsol by 0.53 eV), and by 0.5 at most. That met our own marks. It had no case like this one, with such a species on this sort of substrate, so these values' errors may be larger. A transition metal's own line in a compound is less sure: r²SCAN missed 6 measured shifts of Ti, Cr, Fe and Co between gases by 0.45 eV on average, or 18% (HSE06 by 0.30 eV). The scale of Hf and Ga is set in a metallic crystal, and carries over to other materials less well. On such scales r²SCAN's binding energies of gases were off from measurements by -0.1 to +0.1 eV for Sn, -1.2 to -0.3 eV for Ti, -1.1 to -0.3 eV for Cr, +0.3 to +0.4 eV for Fe and +0.2 to +0.9 eV for Co (at most 0.3%), and no other element was tested. A distance between such a line and another element's has that error too, and shifts between like compounds should be surer. On the molecules by which we chose the PAW files, r²SCAN's shifts differed on average from those of all-electron PySCF, whose whole core relaxes, by 0.04 eV for Hf (2%; 3 molecules; 0.25 eV in the final-state part alone), 0.09 eV for Cl (3%; 7 molecules; 0.03 eV in the final-state part alone), 0.04 eV for N (1%; 8 molecules; 0.02 eV in the final-state part alone) and 0.04 eV for Ga (2%; 4 molecules; 0.29 eV in the final-state part alone). In tests on a few insulators and semiconductors, a line moved by 0.03 eV on average and 0.16 at most with the holes twice as far apart, at the same coverage (21 holes, in PBEsol); by 0.03 eV on average and 0.10 at most with a thicker slab (9 holes, in PBEsol); by 0.01 eV on average and 0.08 at most with a finer k-mesh (15 holes, in PBEsol); by 0.03 eV on average and 0.13 at most with a cutoff of 600 eV and exact projectors (9 holes, in r²SCAN). Between our thin slabs of one compound, the distance of the substrate's own lines from each other varies by up to about 0.4 eV (0.7 in SrTiO₃). No shift of a surface species from a free molecule was checked against measurements, and such a one also has the error of the face's vacuum level. The lines are for this coverage, and include the field of the species in the other cells. In three PBEsol tests outside metals, a quarter of the coverage moved a line by 0.14 to 0.37 eV, or 14 to 27% of the species' change to the vacuum level. A line also depends on its structure: bonds 0.02 Å shorter moved one molecule's Hf 4f by 0.22 eV.", "substrate": {"about": "Its own lines are of a hole on one atom near the clean slab's middle, which is only 6 Å under its outermost atoms, moved by their initial-state shifts to the mean of that element's atoms there.", "binding_energy_eV": {"Ga 2p3/2": {"r²SCAN": 1121.02, "HSE06": 1121.1, "PBEsol": 1120.82}, "N 1s": {"r²SCAN": 401.07, "HSE06": 401.18, "PBEsol": 401.23}}, "electronic_permittivity_in_the_slab's_middle_in_r²SCAN": 5.3, "change_of_the_vacuum_level_from_the_clean_face's_in_r²SCAN_eV": 2.06}, "lines": [{"line": "Hf 4f7/2", "atom": "Hf1", "which_is": "Hf in HfCl4, bonded to 4 Cl, and to 2 N of the surface", "atoms_like_it_with_itself": 1, "bond_lengths_ang": {"Cl": [2.36, 2.36, 2.44, 2.45], "surface N": [2.31, 2.33]}, "height_over_the_clean_face's_outermost_heavy_atom_ang": 1.7, "binding_energy_eV": {"r²SCAN": 21.11, "HSE06": 21.12, "PBEsol": 20.68}, "shifts": [{"from": "free HfCl4's Hf bonded to 4 Cl", "eV": {"r²SCAN": -3.16, "HSE06": -3.15, "PBEsol": -3.21}, "initial-state_part_in_r²SCAN_eV": -1.92, "final-state_part_in_r²SCAN_eV": -1.24}], "in_r²SCAN": {"bader_charge_without_and_with_the_hole_e": [2.44, 2.45], "species'_gain_of_bader_electrons_with_the_hole": 0.28, "correction_for_the_hole's_images_already_included_eV": 4.17}}, {"line": "Cl 2p3/2", "atom": "Cl2", "which_is": "Cl in HfCl4, bonded to Hf", "atoms_like_it_with_itself": 2, "bond_lengths_ang": {"Hf": [2.36]}, "height_over_the_clean_face's_outermost_heavy_atom_ang": 3.3, "binding_energy_eV": {"r²SCAN": 202.5, "HSE06": 202.52, "PBEsol": 202.54}, "shifts": [{"from": "free HfCl4's Cl bonded to Hf", "eV": {"r²SCAN": -3.63, "HSE06": -3.63, "PBEsol": -3.6}, "initial-state_part_in_r²SCAN_eV": -2.53, "final-state_part_in_r²SCAN_eV": -1.1}], "in_r²SCAN": {"bader_charge_without_and_with_the_hole_e": [-0.63, 0.09], "species'_gain_of_bader_electrons_with_the_hole": 0.16, "correction_for_the_hole's_images_already_included_eV": 4.34}}, {"line": "Cl 2p3/2", "atom": "Cl3", "which_is": "Cl in HfCl4, bonded to Hf", "atoms_like_it_with_itself": 2, "bond_lengths_ang": {"Hf": [2.45]}, "hydrogen_bonds": ["accepted from N, 2.46 Å from the H"], "height_over_the_clean_face's_outermost_heavy_atom_ang": 1.4, "binding_energy_eV": {"r²SCAN": 202.73, "HSE06": 202.74, "PBEsol": 202.76}, "shifts": [{"from": "free HfCl4's Cl bonded to Hf", "eV": {"r²SCAN": -3.4, "HSE06": -3.41, "PBEsol": -3.38}, "initial-state_part_in_r²SCAN_eV": -2.15, "final-state_part_in_r²SCAN_eV": -1.25}], "in_r²SCAN": {"bader_charge_without_and_with_the_hole_e": [-0.68, 0.04], "species'_gain_of_bader_electrons_with_the_hole": 0.13, "range_of_the_like_atoms'_initial-state_shifts_from_this_one_eV": [0.0, 0.12], "correction_for_the_hole's_images_already_included_eV": 4.08}}, {"line": "N 1s", "atom": "N4", "which_is": "surface N bonded to 2 H and Ga, and to Hf of the species", "atoms_like_it_with_itself": 2, "bond_lengths_ang": {"H": [1.02, 1.02], "Ga": [1.93], "species Hf": [2.31]}, "height_over_the_clean_face's_outermost_heavy_atom_ang": 0.1, "binding_energy_eV": {"r²SCAN": 402.69, "HSE06": 402.77, "PBEsol": 402.66}, "shifts": [{"from": "the substrate's own line", "eV": {"r²SCAN": 1.62, "HSE06": 1.59, "PBEsol": 1.42}, "initial-state_part_in_r²SCAN_eV": 0.34, "final-state_part_in_r²SCAN_eV": 1.28}], "in_r²SCAN": {"bader_charge_without_and_with_the_hole_e": [-1.4, -1.34], "correction_for_the_hole's_images_already_included_eV": 3.9}}], "agreement_of_the_functionals": {"shifts_whose_sign_they_agree_on": 4, "shifts_whose_sign_they_disagree_on": 0, "their_mean_span": "0.08 eV, or 3% of the shifts' mean size"}, "clean_face's_top_atoms'_binding_energies_in_r²SCAN_eV": ["N bonded to 2 H and Ga, 0.0 Å deep: 401.96", "N bonded to H and 3 Ga, 1.8 Å deep: 401.97", "N bonded to 4 Ga, 2.7 Å deep: 401.12"], "structure": {"about": "In Å, with z along the outward normal. The atoms with lines are numbered, and the rest of the species and the slab's nearest atoms follow.", "cell_ang": [[10.845, 0.0, 0.0], [-4.937, 9.095, 0.0], [0.0, 0.0, 27.0]], "atoms": ["Hf1 0.00 0.00 0.00", "Cl2 1.57 0.85 1.55", "Cl3 -1.22 2.09 -0.37", "N4 -1.48 -0.69 -1.64", "Cl -1.53 -1.01 1.49", "Cl 1.22 -2.03 -0.61", "H -1.66 -1.68 -1.50", "H -2.31 -0.25 -1.25", "Ga -1.58 -0.28 -3.53", "N 1.41 0.94 -1.60", "H -3.21 3.20 -1.30", "H 2.57 -1.38 -2.60", "H -0.13 -2.83 -2.60", "H -4.05 4.56 -1.01", "H 1.48 1.87 -1.20", "H -2.61 1.72 -2.62", "H -1.53 4.60 -1.34", "H -3.87 -1.89 -0.97", "H 2.32 0.52 -1.42", "H 0.10 3.31 -2.63", "N -2.50 1.44 -3.59", "N -3.96 -2.53 -1.75", "H -0.79 6.00 -1.07", "N -2.68 -1.58 -4.43", "N 0.12 -0.07 -4.41", "N 2.77 -1.60 -3.58", "N -0.03 -3.12 -3.58", "N -0.82 5.22 -1.72", "N -3.97 3.77 -1.65", "Ga -4.36 -1.81 -3.44"]}, "run_times": ["the ground state of a slab in VASP, in PBEsol and then r²SCAN and then HSE06, with its answer to a field (149 atoms): 3,205 s on 16 vCPUs (AMD EPYC).", "a core hole of a slab in VASP, in PBEsol and then r²SCAN and then HSE06, 4 runs (149 atoms): 2,278 to 2,498 s each on 16 vCPUs (AMD EPYC)."]}